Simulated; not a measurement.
{"formula": "La2NiO4", "space_group": "Cmce", "property": "magnetic ordering temperature, exchange couplings and magnons", "method": {"name": "r²SCAN linear response, with a classical Monte Carlo", "program": "The DFT code and UppASD 6.0.2"}, "notes": ["These values belong to the calculated collinear order, which may well not be the real one, and another order would have others.", "The spins are turned slightly, with all the electrons free to relax, and the energy is mapped on E = −Σ J e·e over pairs of unit vectors, so a positive J favours parallel spins.", "The response leaves out the U with which the crystal was relaxed.", "The Curie–Weiss temperature is much rougher than an ordering temperature, and can have the wrong sign where couplings compete.", "A coupling's neighbours are the number of such pairs that an atom of its first site has, on average.", "With the same couplings, quantum spins S would have mean-field and Curie–Weiss temperatures (S + 1)/S times as large as these classical ones.", "The remaining notes are on the crystal's structure and ground state.", "In our tests on oxides of divalent Mn or Ni, the gap in r²SCAN with a U was mostly too narrow, by up to 1.8 eV.", "r²SCAN+U can choose the wrong magnetic order, or give one to a crystal that really has none."], "caution": "Some of these results are doubtful; see the notes after them.", "values": {"neel_temperature_K": 259, "mean_field_temperature_K": 518, "curie_weiss_temperature_K": -478, "model_keeps_the_order": true, "magnon_bandwidth_meV": null, "mean_spins_with_what_they_induce_μB": {"Ni": 1.84}, "chief_couplings": [{"pair": "Ni–Ni", "distance_Å": 3.92, "neighbours": 4, "spins": "opposed", "J_meV": -32.1}, {"pair": "Ni–Ni", "distance_Å": 5.61, "neighbours": 2, "spins": "parallel", "J_meV": 0.24}, {"pair": "Ni–Ni", "distance_Å": 6.83, "neighbours": 4, "spins": "opposed", "J_meV": 0.06}, {"pair": "Ni–Ni", "distance_Å": 7.84, "neighbours": 4, "spins": "parallel", "J_meV": 1.2}]}, "measured": ["The measured magnetic order is antiferromagnetic (quoted by Sakurai and Takano, arXiv:2603.17657, 2026).", "The measured Néel temperature is about 320 K, in a field of 1 T, by SQUID magnetometry, on a single crystal (Petsch et al., arXiv:2304.02546, 2023).", "A real order can be non-collinear, or repeat over a longer distance than any of the few arrangements that are calculated.", "Measured on La2NiO4 (phase not stated): Curie-Weiss temperature -500 K (approximate, from high-temperature Curie-Weiss region above 200 K).", "Measured: Néel temperature 327 K (orthorhombic Bmab, oxygen excess near zero, sample dependent)."], "structure": {"cell": {"a": 5.475, "b": 12.445, "c": 5.609}, "sites": [["La", "8f", 0, 0.1366, 0.4873], ["Ni", "4a", 0, 0, 0], ["O", "8e", 0.25, 0.4866, 0.25], ["O", "8f", 0, 0.1778, 0.0526]], "relaxed_in": "r²SCAN+U (U = 2.4 eV on Ni)", "starting_structure": "a measured one from the Crystallography Open Database"}, "ground_state": {"method": "r²SCAN+U", "program": "dft", "energy_above_hull_meV_per_atom": 10, "magnetic_order": "antiferromagnetic"}, "notes_on_the_results": {"notes": ["In this calculation it is an insulator.", "All of one atom's couplings add up to: Ni +133 meV. In such a sum each counts as positive where it favours this order. The model fades them out between 7 and 14 Å, and each sum is of the faded ones, though the chief couplings are given whole. In the model, parallel spins lie 129 meV per spin above this order, with the structure held.", "Cooled in UppASD, the model ends in another collinear order, 0.25 meV per spin below this order. That gain is only 0.4% of the cooled state's energy. In that state the Ni–Ni pairs at 6.83 Å that are opposed in this order have a mean cosine of +1.00, and the Ni–Ni pairs at 8.81 Å that are parallel in this order have a mean cosine of −1.00. It differs only in how its layers are stacked, so it counts as the same. But the DFT code, with all the couplings that its k-mesh gives and none faded out, warned that the order is unstable. So it is doubtful that the order holds, though the model keeps it.", "In one direction its order has next to no stiffness, since its layers or chains are hardly coupled or since couplings cancel, and a lone layer or chain of such spins never quite orders. So the Monte Carlo's figure is only an estimate: the temperature at which the order spreads across the finite sample that was simulated, or across one of its layers. Whether and where the real crystal orders would depend on its anisotropy and on quantum fluctuations, which are left out.", "Since this order isn't stable in the model, it has no magnons.", "The response is on a k-mesh of 135 points, with a smearing of 0.05 eV.", "For Cr, Mn, Fe and Ni, r²SCAN's couplings are usually too strong (judging by Alaei et al., arXiv:2504.15764). Classical spins order too low, which partly hides that in the temperature."]}, "run_times": {"this_property": ["r²SCAN single point (14 atoms, 90 k-points, spin-polarised, light settings): 33 s on 4 vCPUs (Intel Xeon).", "r²SCAN single point with exchange couplings (14 atoms, 135 k-points, spin-polarised): 7.1 min on 16 vCPUs (Intel Xeon).", "UppASD, classical Heisenberg Monte Carlo temperature scan with the model's ground state (2 spins and 122 couplings per cell, supercells of some thousands of spins): 6.9 min on 2 vCPUs (AMD EPYC).", "Together these used 2.2 vCPU-hours."]}}